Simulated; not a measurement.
{"material": "amorphous Al₄₀Hf₃₁Nb₂₉ oxide", "family": "amorphous high-κ oxides", "design": {"base": "Hf", "second": "Nb", "second_percent": 29, "third": "Al", "third_percent": 40, "fourth": null, "fourth_percent": 0, "nitrogen": 0}, "nominal_atomic_percent": {"Al": 13.58, "Hf": 10.53, "Nb": 9.85, "O": 66.04}, "method": "One cell of this glass, which learned potentials quenched from the melt and DFT then relaxed. One cell's values scatter about the glass's. Springs kept the hot anions from pairing. So fast a quench leaves more disorder than a real glass has, and the composition may really crystallise or unmix. VASP then calculated the cells in r²SCAN+rVV10 at one k-point, without spin. A learned potential proposes how the ions follow a strain or a field, and directions in which it slides are pinned. That can leave one cell's modulus a fifth too high. The moduli are Voigt's averages, an upper bound. Neighbours are counted within 1.32 times the cation's usual distance to its three nearest anions, and their means are over the cations. The mean bond length averages each kind of bond's median. The formation energy is from the elements' crystals and molecules, with no correction. The electrons' responses are plain r²SCAN's. The spectrum is of independent electrons on a finer mesh, with the empty bands raised by HSE06's shift. Tauc's line is fitted where α is 30,000 to 200,000 per cm, and no gap is given where it ends well below the cells' lowest transitions. The index is at 633 nm, from ε∞ in a finite field, with that spectrum's dispersion.", "check_against_measurements": {"summary": "Against measurements on dense films and bulk glasses of oxides and oxynitrides, this method's mean error, and its root-mean-square error in a change, were: density 1% low and 5% (45 cases); Young's modulus 18% low and 21% (29 cases); index 1% high and 3% (34 cases); dielectric constant κ 3% low and 37% (76 cases); Tauc gap 13% low and 23% (31 cases, and 1 with no value). Over amorphous materials of all sorts, they were 1% high and 2% for 50 bond lengths, and 1% high and 13% for 53 coordination numbers. No formation energy or thermal conductivity was compared.", "properties": {"density": {"bar": "met", "least_change_taken_as_resolved": "12%"}, "Young's modulus": {"bar": "missed, with an error in a change of 21% (23% among films), against a bar of 11% and 64% for predicting no change", "least_change_taken_as_resolved": "26%"}, "refractive index": {"bar": "missed, with an error in a change of 4.1% among films, against a bar of 3.5% and 19% for predicting no change", "least_change_taken_as_resolved": "7%"}, "dielectric constant κ": {"bar": "missed, with an error in a change of 37% (45% among films), against a bar of 15% and 90% for predicting no change", "least_change_taken_as_resolved": "57%"}, "Tauc gap": {"bar": "missed, with an error in a change of 23%, against a bar of 9% and 39% for predicting no change", "least_change_taken_as_resolved": "26%"}, "mean bond length": {"bar": "missed, with an error in a change of 2.7% among films, against a bar of 2% and 22% for predicting no change", "least_change_taken_as_resolved": "4%"}, "mean coordination number": {"bar": "missed, with an error in a change of 13% (15% among films), against a bar of 10% and 69% for predicting no change", "least_change_taken_as_resolved": "17%"}}}, "atoms_in_the_cell": {"Al": 14, "Hf": 10, "Nb": 10, "O": 66}, "density_g_per_cm3": 5.776, "youngs_modulus_gpa": 139.858, "mean_coordination": 5.441, "mean_bond_length_angstrom": 1.972, "formation_energy_ev_per_atom": -3.236, "static_dielectric_constant": 16.902, "refractive_index": 2.016, "tauc_gap_ev": 4.442, "bulk_modulus_gpa": 125.564, "shear_modulus_gpa": 53.204, "electronic_dielectric_constant": 3.927, "hse06_gap_between_levels_at_gamma_ev": 4.496, "failures": [], "structure_from_the_learned_potential": {"cubic_cell_side_angstrom": 10.627, "positions_angstrom": {"Al": [[1.948, 6.106, 1.63], [1.042, 5.654, 7.356], [8.279, 6.535, 3.307], [10.084, 2.365, 0.432], [1.491, 8.681, 3.141], [3.134, 10.513, 5.017], [6.2, 2.956, 6.667], [0.13, 3.462, 8.607], [5.786, 0.305, 10.361], [7.393, 3.423, 9.326], [6.721, 5.672, 0.415], [7.813, 0.33, 6.432], [3.937, 10.328, 1.822], [2.76, 7.01, 4.816]], "Hf": [[2.372, 2.529, 2.227], [7.586, 8.316, 8.579], [10.583, 8.006, 9.916], [9.568, 8.803, 5.322], [0.578, 4.812, 4.097], [8.594, 5.195, 6.374], [3.714, 3.957, 9.032], [5.381, 3.025, 1.045], [9.583, 5.15, 0.934], [5.317, 1.577, 4.172]], "Nb": [[2.077, 8.596, 7.603], [1.295, 10.622, 0.349], [8.191, 1.593, 2.602], [8.712, 0.504, 9.523], [4.369, 7.758, 10.432], [5.259, 6.99, 7.047], [3.8, 1.156, 7.672], [5.443, 4.798, 3.721], [6.135, 8.996, 4.057], [0.146, 1.774, 5.405]], "O": [[2.312, 9.353, 1.742], [0.663, 8.811, 6.475], [0.317, 2.371, 7.157], [9.148, 3.305, 1.675], [5.01, 0.374, 8.754], [8.047, 4.766, 10.283], [5.079, 8.918, 2.6], [2.7, 2.08, 8.774], [8.756, 0.912, 0.921], [3.267, 7.585, 9.037], [5.526, 8.424, 8.146], [0.875, 7.113, 8.31], [9.037, 2.569, 9.393], [4.55, 5.448, 7.786], [6.711, 2.778, 2.886], [4.902, 2.833, 7.813], [3.028, 10.125, 6.917], [7.746, 9.19, 6.548], [1.308, 2.893, 4.091], [5.57, 7.595, 5.224], [6.723, 1.536, 5.776], [7.424, 3.822, 7.525], [5.673, 4.314, 10.007], [9.391, 9.508, 8.76], [7.931, 6.338, 1.583], [7.167, 6.583, 7.318], [5.342, 0.927, 1.406], [5.069, 10.224, 5.018], [10.061, 4.914, 7.712], [4.533, 9.568, 0.196], [9.454, 0.298, 5.812], [10.577, 9.373, 0.781], [7.038, 0.246, 3.504], [1.723, 6.865, 3.233], [1.566, 9.487, 9.338], [7.205, 9.878, 10.011], [2.707, 8.818, 4.434], [4.039, 5.857, 4.195], [8.847, 7.191, 9.636], [1.429, 0.55, 5.162], [3.244, 7.437, 6.531], [3.494, 3.389, 0.446], [7.177, 5.486, 4.302], [1.613, 4.476, 2.21], [3.497, 0.694, 3.34], [3.479, 6.608, 0.964], [6.124, 7.1, 10.212], [6.614, 2.015, 10.229], [9.824, 5.712, 2.969], [5.749, 4.985, 1.819], [9.436, 6.784, 5.563], [9.494, 1.67, 3.792], [1.873, 4.455, 8.317], [0.222, 3.855, 10.375], [3.87, 1.568, 5.738], [7.938, 8.208, 3.844], [1.527, 5.785, 5.627], [0.554, 6.543, 0.61], [7.742, 0.953, 8.033], [0.69, 1.604, 1.537], [2.902, 0.92, 0.848], [10.538, 9.041, 3.689], [9.743, 3.963, 5.204], [5.511, 3.596, 5.19], [0.064, 0.995, 9.843], [4.289, 3.141, 2.988]]}}, "structure_relaxed_by_dft": {"cubic_cell_side_angstrom": 10.604, "positions_angstrom": {"Al": [[1.964, 6.091, 1.619], [1.016, 5.645, 7.332], [8.279, 6.526, 3.305], [10.053, 2.363, 0.426], [1.484, 8.661, 3.128], [3.126, 10.486, 5.014], [6.166, 2.938, 6.658], [0.115, 3.455, 8.586], [5.777, 0.305, 10.349], [7.365, 3.423, 9.298], [6.715, 5.657, 0.416], [7.783, 0.316, 6.421], [3.939, 10.296, 1.828], [2.758, 6.996, 4.805]], "Hf": [[2.374, 2.517, 2.23], [7.569, 8.275, 8.595], [10.564, 7.993, 9.892], [9.544, 8.79, 5.307], [0.592, 4.805, 4.079], [8.562, 5.174, 6.333], [3.686, 3.954, 9.02], [5.377, 3.026, 1.043], [9.571, 5.158, 0.922], [5.297, 1.573, 4.163]], "Nb": [[2.071, 8.576, 7.582], [1.299, 0.001, 0.357], [8.172, 1.603, 2.589], [8.698, 0.506, 9.495], [4.372, 7.744, 10.387], [5.254, 6.973, 7.033], [3.766, 1.158, 7.668], [5.443, 4.784, 3.719], [6.129, 8.985, 4.042], [0.143, 1.775, 5.391]], "O": [[2.318, 9.335, 1.736], [0.66, 8.78, 6.44], [0.316, 2.369, 7.144], [9.116, 3.298, 1.671], [4.976, 0.381, 8.758], [8.03, 4.744, 10.266], [5.06, 8.911, 2.587], [2.665, 2.085, 8.773], [8.735, 0.913, 0.903], [3.226, 7.559, 9.019], [5.501, 8.4, 8.157], [0.847, 7.104, 8.279], [9.012, 2.566, 9.361], [4.54, 5.432, 7.769], [6.694, 2.792, 2.9], [4.881, 2.826, 7.814], [3.031, 10.102, 6.902], [7.72, 9.156, 6.538], [1.317, 2.886, 4.08], [5.57, 7.575, 5.21], [6.7, 1.527, 5.765], [7.397, 3.81, 7.5], [5.665, 4.309, 9.986], [9.367, 9.466, 8.74], [7.912, 6.336, 1.585], [7.163, 6.564, 7.312], [5.348, 0.929, 1.424], [5.049, 10.199, 5.009], [10.019, 4.899, 7.684], [4.532, 9.548, 0.192], [9.421, 0.3, 5.796], [10.565, 9.352, 0.789], [7.026, 0.239, 3.499], [1.721, 6.846, 3.223], [1.574, 9.493, 9.308], [7.19, 9.85, 9.998], [2.693, 8.799, 4.425], [4.034, 5.851, 4.173], [8.841, 7.144, 9.648], [1.431, 0.551, 5.163], [3.244, 7.42, 6.515], [3.486, 3.387, 0.45], [7.182, 5.465, 4.301], [1.617, 4.465, 2.197], [3.479, 0.695, 3.337], [3.499, 6.595, 0.959], [6.133, 7.085, 10.176], [6.597, 2.013, 10.208], [9.812, 5.696, 2.952], [5.752, 4.975, 1.82], [9.421, 6.761, 5.534], [9.491, 1.649, 3.762], [1.857, 4.464, 8.302], [0.216, 3.853, 10.352], [3.864, 1.573, 5.732], [7.927, 8.191, 3.837], [1.529, 5.77, 5.617], [0.574, 6.532, 0.603], [7.708, 0.945, 8.016], [0.689, 1.601, 1.521], [2.915, 0.913, 0.852], [10.514, 9.031, 3.67], [9.733, 3.934, 5.178], [5.486, 3.589, 5.187], [0.061, 1.002, 9.812], [4.28, 3.138, 2.979]]}}, "run_times": ["melt and quench on the learned potential PET-MAD-S 1.6, 6 runs (100 to 103 atoms): 3,661 to 7,045 s each on 4 vCPUs (AMD EPYC, Intel Xeon).", "r²SCAN+rVV10 relaxation in VASP, 6 runs (100 to 103 atoms): 209 to 573 s each on 16 vCPUs (AMD EPYC, Intel Xeon).", "r²SCAN response to a field in VASP, 4 runs (100 to 103 atoms): 958 to 2,873 s each on 16 vCPUs (AMD EPYC, Intel Xeon).", "r²SCAN+rVV10 force constants in VASP, 4 runs (100 to 103 atoms): 583 to 881 s each on 16 vCPUs (AMD EPYC).", "r²SCAN+rVV10 elastic constants in VASP, 6 runs (100 to 103 atoms): 760 to 1,417 s each on 16 vCPUs (AMD EPYC, Intel Xeon).", "HSE06 levels in VASP, 4 runs (100 to 103 atoms): 163 to 279 s each on 16 vCPUs (AMD EPYC, Intel Xeon).", "r²SCAN optical spectrum in VASP, 4 runs (100 to 103 atoms): 487 to 1,029 s each on 16 vCPUs (AMD EPYC)."]}